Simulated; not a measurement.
{"formula": "NaBaBi", "space_group": "P-62m", "property": "Raman spectrum", "method": {"name": "harmonic modes at Γ, from force constants by displacements in r²SCAN+rVV10, and Born charges and Raman tensors by perturbation theory in r²SCAN, with Placzek's formula for a powder's areas at 532 nm and 300 K, off resonance", "program": "The DFT code, with our own scripts for the modes, their symmetries and their areas", "known_error": "In our tests on 40 insulators, half of 110 measured Raman lines were met within 1.4%, and nine in ten within 7%; the line of largest area was the one that is measured strongest in 8 of 10 crystals (whose spectra we took from memory), and no efficiency was set against a measured one."}, "notes": ["Strongest means of largest area. Widths aren't calculated, and a narrow line may stand taller.", "Only a few kinds of bond are examined in naming a mode's motion, so it may also stretch others.", "Polar modes are given at their transverse frequencies, with only the Raman area that is scattered within about 15 cm⁻¹ of those. Their longitudinal and oblique waves scatter at other frequencies, and are left out of the lines, the total and the shares.", "The vibrations are calculated without spin–orbit coupling, which can shift them with such heavy atoms.", "Stability away from Γ wasn't calculated.", "The remaining notes are on the crystal's structure and ground state.", "The ground state's two gaps alone don't show whether spin–orbit coupling has inverted the bands.", "Without spin–orbit coupling, the gap in r²SCAN+rVV10 of a compound of Pb, Bi or Po can be far wider than the real one, as it is in PbTe and Bi₂Te₃.", "With spin–orbit coupling a gap in r²SCAN+rVV10 is usually too narrow, unless the bands are inverted, so it needn't be nearer the real one than the gap without."], "caution": "Some of these results are doubtful; see the notes after them.", "values": {"lines_allowed_by_symmetry": 10, "strongest_line_cm-1": 63, "strongest_line_percent_of_area": 45, "strongest_line_efficiency_1e-9_per_cm_per_sr": 4100, "total_efficiency_1e-9_per_cm_per_sr": 9100, "lines": [{"frequency_cm-1": 59, "symmetry": "E′", "area_percent_of_strongest": 24, "kinetic_energy_and_motion": "Bi 79%, Ba 20%"}, {"frequency_cm-1": 63, "symmetry": "A1′", "area_percent_of_strongest": 100, "kinetic_energy_and_motion": "Ba 97%"}, {"frequency_cm-1": 68, "symmetry": "E″", "area_percent_of_strongest": 16, "kinetic_energy_and_motion": "Ba 100%"}, {"frequency_cm-1": 70, "symmetry": "E′", "area_percent_of_strongest": 35, "kinetic_energy_and_motion": "Bi 91%"}, {"frequency_cm-1": 78, "symmetry": "E′", "area_percent_of_strongest": 16, "kinetic_energy_and_motion": "Ba 53%, Bi 47%"}, {"frequency_cm-1": 84, "symmetry": "E′", "area_percent_of_strongest": 9, "kinetic_energy_and_motion": "Ba 76%, Bi 21%"}, {"frequency_cm-1": 133, "symmetry": "E′", "area_percent_of_strongest": 18, "kinetic_energy_and_motion": "Na 90%; stretches Na–Bi"}, {"frequency_cm-1": 143, "symmetry": "E″", "area_percent_of_strongest": "<1", "kinetic_energy_and_motion": "Na 100%; stretches Na–Bi"}, {"frequency_cm-1": 146, "symmetry": "E′", "area_percent_of_strongest": 2, "kinetic_energy_and_motion": "Na 98%; stretches Na–Bi"}, {"frequency_cm-1": 173, "symmetry": "A1′", "area_percent_of_strongest": "<1", "kinetic_energy_and_motion": "Na 97%; stretches Na–Bi"}], "optical_modes_by_where_symmetry_allows_them": {"Raman": "2A1′ + 2E″", "infrared": "3A2″", "Raman and infrared": "6E′", "neither Raman nor infrared": "A1″ + 2A2′"}, "mean_electronic_permittivity": 9.52}, "structure": {"cell": {"a": 8.6, "c": 5.125}, "sites": [["Na", "3f", 0.2404, 0, 0], ["Ba", "3g", 0.5811, 0, 0.5], ["Bi", "1b", 0, 0, 0.5], ["Bi", "2c", "1/3", "2/3", 0]], "relaxed_in": "r²SCAN+rVV10", "starting_structure": "a measured one from the Crystallography Open Database"}, "ground_state": {"method": "r²SCAN+rVV10", "program": "dft", "energy_above_hull_meV_per_atom": 0, "magnetic_order": "none"}, "notes_on_the_results": {"notes": ["In the vibration at 63 cm⁻¹, with the largest move of an atom taken as 0.1 Å, the first-order changes of length include −0.03 to +0.03 Å for Na–Bi (3.29 to 3.34 Å long) and −0.02 to +0.10 Å for Ba–Bi (3.60 to 3.64 Å long, and changing most at 3.60).", "For the three strongest lines, the sites with at least 15% of the kinetic energy are: Ba (97%) in the A1′ line at 63 cm⁻¹; Bi2 (76%) in the E′ line at 70 cm⁻¹; Bi1 (49%), Bi2 (29%) and Ba (20%) in the E′ line at 59 cm⁻¹. An element's sites are numbered in the structure's order.", "With a least direct gap of only 0.88 eV in r²SCAN+rVV10, the Raman strengths are rough, and in our test a gap of 1.2 eV gave ZnO the wrong strongest line. They grow fast as a gap narrows, so any error in the gap shows in them, and a laser of 2.33 eV that is near the real gap, or above it, gives other strengths, by resonance."]}, "run_times": {"this_property": ["r²SCAN+rVV10 finite-difference Γ-point phonons with their ground state (9 atoms, 96 k-points): 6 s on one H100 GPU.", "r²SCAN DFPT permittivity and Born charges with their ground state (9 atoms, 96 k-points, further k-points of its own for the field's response): 31 s on 16 vCPUs (AMD EPYC).", "r²SCAN DFPT Raman tensors and χ⁽²⁾ with their ground state (9 atoms, 45 k-points, 250-point k-mesh for the density and further k-points of its own for the field's response): 6.4 min on 16 vCPUs (AMD EPYC).", "Together these used 1.8 vCPU-hours and 6 s of an H100."]}}